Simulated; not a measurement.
{"formula": "ZnMnAsO6", "space_group": "P-31c", "property": "phonon spectrum", "method": {"name": "harmonic phonons by finite displacements in r²SCAN+U", "program": "The DFT code for the forces and phonopy 4.13 for the interpolation, with our own scripts for the force constants and sums", "known_error": "In our tests on crystals that r²SCAN makes magnetic metals, the highest optical frequency at Γ, without any longitudinal shift, was typically 4% from the measured one and at worst 19% (12 crystals), but it gave a stable ferromagnet (hcp Co) a large imaginary mode in two programs."}, "notes": ["The force constants are from frozen waves at 4 distinct wavevectors, on a superlattice that is at least 9 Å across. The softest waves were calculated again with more k-points.", "The electrons are smeared by 0.15 eV, which weakens any anomaly that comes from the Fermi surface.", "On a superlattice under 10 Å across the displacements may be off by 5% or more, since it has few of the long waves on which they rest.", "The sums over the modes are given whether or not the crystal survives to each temperature, and leave out anharmonicity, thermal expansion, the electrons' part and the spins' part.", "The k-points can move a metal's low modes far: in our tests a denser mesh raised one by half in one metal, and made a large imaginary one real in another.", "An instability that the Fermi surface causes between the calculated wavevectors could be missed, as could a weak one to a uniform strain.", "The Debye temperature is that of a Debye spectrum with the same mean frequency, and can lie far from the usual one, which rests on the sound waves.", "The dispersion's lines are in the reciprocal axes of the conventional cell, and run from Γ up to the wave that doubles the primitive cell. A point with * is interpolated, which is least sure for the lowest branches, and can make a real mode imaginary. On a superlattice under 10 Å across, a low mode with * can be off by half or more, as one was in our test of HfVGe.", "The remaining notes are on the crystal's structure and ground state.", "r²SCAN+U can choose the wrong magnetic order, or give one to a crystal that really has none."], "caution": "Some of these results are doubtful; see the notes after them.", "values": {"has_imaginary_modes": false, "highest_frequency_cm-1": 706, "optical_frequencies_at_gamma_cm-1": [68, 68, 135, 135, 137, 152, 153, 159, 159, 194, 215, 229, 229, 276, 276, 309, 309, 319, 319, 320, 324, 372, 392, 392, 396, 396, 411, 478, 478, 493, 493, 509, 509, 536, 536, 553, 553, 562, 564, 568, 568, 579, 591, 634, 635, 653, 653, 676, 693, 693, 702], "frequencies_at_zone_boundary_cm-1": {"A": [41, 41, 41, 41, 104, 104, 149, 149, 149, 149, 150, 150, 207, 207, 250, 250, 250, 250, 325, 325, 325, 325, 327, 327, 391, 391, 391, 391, 395, 395, 497, 497, 497, 497, 516, 516, 516, 516, 554, 554, 554, 554, 567, 567, 583, 583, 637, 637, 678, 678, 678, 678, 690, 690], "M": [78, 117, 120, 124, 126, 129, 133, 136, 144, 156, 173, 195, 206, 210, 227, 243, 271, 281, 292, 300, 300, 318, 324, 345, 345, 345, 364, 378, 387, 416, 488, 497, 502, 506, 508, 510, 518, 527, 538, 551, 556, 557, 558, 580, 596, 596, 600, 600, 662, 666, 677, 684, 691, 699], "L": [98, 98, 120, 120, 129, 129, 138, 138, 168, 168, 171, 171, 213, 213, 255, 255, 261, 261, 299, 299, 310, 310, 328, 328, 350, 350, 356, 356, 403, 403, 491, 491, 508, 508, 517, 517, 530, 530, 537, 537, 557, 557, 565, 565, 593, 593, 604, 604, 666, 666, 679, 679, 696, 696]}, "dispersion_cm-1": {"(ζ, 0, 0)": {"ζ = 0": [0, 0, 0, 68, 68, 135, 135, 137, 152, 153, 159, 159, 194, 215, 229, 229, 276, 276, 309, 309, 319, 319, 320, 324, 372, 392, 392, 396, 396, 411, 478, 478, 493, 493, 509, 509, 536, 536, 553, 553, 562, 564, 568, 568, 579, 591, 634, 635, 653, 653, 676, 693, 693, 702], "ζ = 1/4*": [54, 73, 92, 107, 121, 127, 141, 149, 151, 153, 167, 174, 183, 204, 227, 231, 276, 276, 302, 310, 312, 325, 327, 334, 353, 365, 376, 388, 399, 403, 486, 492, 493, 502, 502, 512, 526, 536, 542, 554, 556, 559, 564, 572, 587, 597, 614, 619, 659, 660, 677, 690, 696, 697], "ζ = 1/2": [78, 117, 120, 124, 126, 129, 133, 136, 144, 156, 173, 195, 206, 210, 227, 243, 271, 281, 292, 300, 300, 318, 324, 345, 345, 345, 364, 378, 387, 416, 488, 497, 502, 506, 508, 510, 518, 527, 538, 551, 556, 557, 558, 580, 596, 596, 600, 600, 662, 666, 677, 684, 691, 699]}, "(ζ, ζ, 0)": {"ζ = 0": [0, 0, 0, 68, 68, 135, 135, 137, 152, 153, 159, 159, 194, 215, 229, 229, 276, 276, 309, 309, 319, 319, 320, 324, 372, 392, 392, 396, 396, 411, 478, 478, 493, 493, 509, 509, 536, 536, 553, 553, 562, 564, 568, 568, 579, 591, 634, 635, 653, 653, 676, 693, 693, 702], "ζ = 1/3*": [114, 114, 122, 128, 128, 139, 145, 147, 147, 148, 182, 182, 206, 206, 226, 241, 252, 252, 297, 297, 316, 316, 337, 346, 346, 356, 356, 362, 388, 420, 488, 495, 495, 504, 515, 515, 515, 527, 533, 533, 537, 576, 576, 592, 592, 592, 599, 599, 667, 667, 670, 683, 683, 702], "ζ = 1/2": [78, 117, 120, 124, 126, 129, 133, 136, 144, 156, 173, 195, 206, 210, 227, 243, 271, 281, 292, 300, 300, 318, 324, 345, 345, 345, 364, 378, 387, 416, 488, 497, 502, 506, 508, 510, 518, 527, 538, 551, 556, 557, 558, 580, 596, 596, 600, 600, 662, 666, 677, 684, 691, 699]}, "(0, 0, ζ)": {"ζ = 0": [0, 0, 0, 68, 68, 135, 135, 137, 152, 153, 159, 159, 194, 215, 229, 229, 276, 276, 309, 309, 319, 319, 320, 324, 372, 392, 392, 396, 396, 411, 478, 478, 493, 493, 509, 509, 536, 536, 553, 553, 562, 564, 568, 568, 579, 591, 634, 635, 653, 653, 676, 693, 693, 702], "ζ = 1/4*": [22, 22, 57, 59, 59, 132, 140, 140, 149, 152, 156, 156, 198, 213, 234, 234, 268, 268, 314, 314, 324, 325, 325, 325, 379, 390, 390, 395, 395, 407, 486, 486, 496, 496, 507, 507, 533, 533, 552, 552, 561, 561, 564, 566, 580, 588, 636, 636, 662, 662, 680, 689, 689, 699], "ζ = 1/2": [41, 41, 41, 41, 104, 104, 149, 149, 149, 149, 150, 150, 207, 207, 250, 250, 250, 250, 325, 325, 325, 325, 327, 327, 391, 391, 391, 391, 395, 395, 497, 497, 497, 497, 516, 516, 516, 516, 554, 554, 554, 554, 567, 567, 583, 583, 637, 637, 678, 678, 678, 678, 690, 690]}}, "density_of_states": {"bin_width_cm-1": 40, "percent_of_modes": [0, 1, 5, 11, 6, 4, 5, 7, 8, 6, 2, 0, 12, 10, 8, 3, 5, 6]}, "mean_frequency_cm-1": 390, "mean_frequency_by_element_cm-1": {"Zn": 140, "Mn": 316, "As": 244, "O": 468}, "debye_temperature_of_the_mean_frequency_K": 747, "widest_gap_cm-1": 50, "branch_groups": [{"branches": 14, "range_cm-1": [0, 215], "kinetic_energy_percent": {"Zn": 41, "As": 26, "O": 20, "Mn": 13}}, {"branches": 4, "range_cm-1": [224, 285], "kinetic_energy_percent": {"O": 77, "As": 11, "Mn": 10}}, {"branches": 12, "range_cm-1": [292, 428], "kinetic_energy_percent": {"O": 67, "Mn": 21, "As": 11}}, {"branches": 18, "range_cm-1": [478, 637], "kinetic_energy_percent": {"O": 90}}, {"branches": 6, "range_cm-1": [653, 706], "kinetic_energy_percent": {"O": 98}}], "zero_point_energy_meV_per_atom": 72.5, "vibrational_free_energy_meV_per_atom": {"50 K": 72, "100 K": 71, "200 K": 64, "298 K": 50, "600 K": -29, "1000 K": -187}, "vibrational_entropy_J_per_K_mol_atoms": {"50 K": 0.9, "100 K": 3.7, "200 K": 10.6, "298 K": 17.1, "600 K": 31.7, "1000 K": 43.8}, "isochoric_heat_capacity_J_per_K_mol_atoms": {"50 K": 2.2, "100 K": 6.5, "200 K": 13.9, "298 K": 18.3, "600 K": 22.9, "1000 K": 24.2}, "isochoric_specific_heat_at_298_K_J_per_g_K": 0.565, "mean_on_site_force_constant_N_per_m": {"Zn": 84, "Mn": 392, "As": 347, "O": 231}, "rms_displacement_along_one_axis_at_298_K_Å": {"Zn": 0.087, "Mn": 0.065, "As": 0.068, "O": 0.078}, "rms_displacement_along_one_axis_at_0_K_Å": {"Zn": 0.045, "Mn": 0.037, "As": 0.036, "O": 0.053}, "rms_displacement_by_axis_at_298_K_Å": {"Zn": {"c": 0.086, "perpendicular to c": 0.087}, "Mn": {"c": 0.072, "perpendicular to c": 0.062}, "As": {"c": 0.067, "perpendicular to c": 0.068}, "O": {"c": 0.083, "perpendicular to c": 0.075}}}, "structure": {"cell": {"a": 4.853, "c": 8.722}, "sites": [["Zn", "2b", 0, 0, 0], ["Mn", "2c", "1/3", "2/3", 0.25], ["As", "2d", "2/3", "1/3", 0.25], ["O", "12i", 0.0088, 0.3633, 0.6352]], "relaxed_in": "r²SCAN+U (U = 1.7 eV on Mn)", "starting_structure": "a calculated one from the Alexandria database"}, "ground_state": {"method": "r²SCAN+U", "program": "dft", "energy_above_hull_meV_per_atom": 101, "magnetic_order": "ferromagnetic"}, "notes_on_the_results": {"notes": ["The zone's boundary is listed only where a wave doubles the cell. The softest mode there has 34% of its kinetic energy on As, 31% on O, 21% on Mn and 13% on Zn, and moves the atoms mostly perpendicular to c.", "It's calculated as a metal, without LO–TO splitting, so if the real crystal has a gap, the top of each band of modes may be too low.", "The forces are those of its calculated ferromagnetic order at 0 K.", "The remaining notes are on the crystal's structure and ground state.", "The crystal comes out as a metal with its U, which suits insulators: a U favours moments, and an order of charges or orbitals that would open a gap can be missed."]}, "run_times": {"this_property": ["r²SCAN+U single point, 54 runs (spin-polarised): from 21 s (18 atoms, 600 k-points) to 5.1 min (36 atoms, 192 k-points) on 16 vCPUs, summing to 1.8 h.", "phonopy, phonon spectrum and thermal properties from given force constants (18 atoms): 2 s on 4 vCPUs (AMD EPYC).", "phonopy, phonon density of states from given force constants (18 atoms): 2 s on 4 vCPUs (AMD EPYC).", "phonopy, phonon dispersion from given force constants (18 atoms): 1 s on 4 vCPUs (AMD EPYC).", "Together these used 29 vCPU-hours."]}}